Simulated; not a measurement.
{"formula": "Ba2Sn2As2P", "space_group": "C2/m", "property": "Bader charges", "method": {"name": "r²SCAN+rVV10, with Bader's analysis of the density", "program": "our DFT code", "known_error": "In our tests on over 100 crystals, our DFT code's and VASP's mean charges of an element differed by 0.01 e in the median, and by about 0.3 e at most, in perchlorates, where our DFT code's match a calculation with all the electrons."}, "notes": ["A Bader charge is not an oxidation state: in a salt it's usually smaller, and in an alloy it also counts how the atoms share the space.", "Our own script averages the atoms' charges, and gives any maximum of the density on a bond between two like atoms of a non-metal or metalloid to those atoms.", "Electrons between the atoms, as in an electride, count as an atom's unless the density has a maximum there.", "The values leave out spin–orbit coupling."], "structure": {"cell": {"a": 12.78, "b": 4.038, "c": 9.207, "beta": 119.86}, "sites": [["Ba", "4i", 0.4498, 0, 0.6969], ["Sn", "4i", 0.2301, 0, 0.1265], ["As", "4i", 0.1732, 0, 0.6495], ["P", "2a", 0, 0, 0]], "relaxed_in": "r²SCAN+rVV10", "starting_structure": "a calculated one from the Alexandria database"}, "values": {"mean_charges_e": {"Ba": 1.34, "Sn": 0.5, "As": -1.16, "P": -1.36}, "mean_basin_volumes_Å3": {"Ba": 27.7, "Sn": 25.3, "As": 34.6, "P": 30.8}}, "ground_state": {"method": "r²SCAN+rVV10", "program": "our DFT code", "energy_above_hull_meV_per_atom": 81, "magnetic_order": "none"}, "run_times": {"this_property": ["Our DFT code, r²SCAN+rVV10 single point with Bader charges (7 atoms, 432 k-points): 17 s on 16 vCPUs (Intel Xeon)."]}}